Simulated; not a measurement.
{"formula": "CaSnO3", "space_group": "Imma", "property": "surface energy and band edges", "of": {"face": "(1 0 1)", "terminations": ["Ca, with 2 O at 0.09 Å beneath it as cut", "O, with Sn2O2 at 0.43 Å beneath it as cut"]}, "method": {"name": "r²SCAN on a slab, with HSE06 for the band edges that are marked so", "program": "dft", "known_error": "In our tests on ten faces, ionisation energies were on average 0.4 eV off in HSE06 and 0.8 in r²SCAN, and up to 1.1 and 1.7 too low (MgO), and seven faces' affinities 0.3 and 0.4 eV off on average, and up to 0.9 and 1.2; the surface energy is untested."}, "notes": ["The band edges are the crystal's own, and leave out the face's states in the gap, which either side may hold.", "The cut breaks 15.9 Ca–O (2.31 to 2.91 Å) and 6.4 Sn–O (2.05 Å) bonds per nm², for the two new faces together.", "The slab's two sides differ, so its energy and stress are their means, and any pair of numbers is in the order of the terminations.", "The slab is bare and stoichiometric. A learned potential (PET-OMat) chose its cut and starting positions, from which r²SCAN relaxed it, with its middle held. A reconstruction may have been missed.", "The values leave out spin–orbit coupling.", "The remaining notes are on the crystal's structure and ground state.", "The gap in r²SCAN is typically 20 to 30% too narrow, by our tests."], "values": {"mean_surface_energy_J_per_m2": 1.36, "ionisation_energy_eV": [5.13, 6.23], "electron_affinity_eV": [2.1, 3.19], "ionisation_energy_hse06_eV": [5.86, 6.87], "electron_affinity_hse06_eV": [1.88, 2.9], "filled_surface_states_above_valence_top_eV": 0.16, "empty_surface_states_below_conduction_bottom_eV": 1.06, "mean_tensile_surface_stress_averaged_over_directions_N_per_m": 1.4, "outer_atoms_move_out_from_slab_middle_A": [{"Ca": -0.3}, {"O": 0.02}]}, "measured": ["Measured on CaSnO3 (Pnma): ionisation energy 8.305 eV (film, 12 nm, in situ UPS).", "Measured on CaSnO3 (Pnma): ionisation energy 8.207 eV (film, 17 nm, in situ UPS)."], "structure": {"cell": {"a": 5.64, "b": 7.916, "c": 5.608}, "sites": [["Ca", "4e", 0, 0.25, 0.4782], ["Sn", "4a", 0, 0, 0], ["O", "4e", 0, 0.25, 0.8907], ["O", "8g", 0.25, 0.0618, 0.25]], "relaxed_in": "r²SCAN", "starting_structure": "a calculated one from the Open Quantum Materials Database", "slab": {"atoms": 50, "thickness_A": 19.9, "surface_cell": {"a": 5.61, "b": 5.61, "gamma": 89.7}}}, "ground_state": {"method": "r²SCAN", "program": "dft", "energy_above_hull_meV_per_atom": 30, "magnetic_order": "none"}, "notes_on_the_results": {"notes": ["The remaining notes are on the crystal's structure and ground state.", "The crystal lies 30 meV per atom above another structure of this formula, a measured one (COD 9015404) in space group Pnma."]}, "run_times": {"this_property": ["The learned potential PET-OMat, first guess at the structure, which DFT may not use (10 atoms): 8 s on 4 vCPUs (Intel Xeon).", "The learned potential PET-OMat, screening and relaxations of candidate slabs, 3 runs (at most 128 atoms): from 59 s (1 face) to 6.5 min (13 faces) on 16 vCPUs (Intel Xeon), summing to 8.9 min.", "r²SCAN relaxation in a fixed cell, 6 runs (cell with vacuum): from 11 s (30 atoms, 9 k-points, 5 steps) to 47 s (100 atoms, 6 k-points, 7 steps) on 16 vCPUs, summing to 2.5 min.", "r²SCAN single point, 8 runs (cell with vacuum): from 13 s (40 atoms, 6 k-points) to 50 s (100 atoms, 12 k-points) on 16 vCPUs, summing to 3.2 min.", "r²SCAN single point, 5 runs: from 8 s (10 atoms, 112 k-points) to 41 s (30 atoms, 16 k-points, cell with vacuum) on 4 vCPUs (Intel Xeon), summing to 2.1 min.", "r²SCAN single point with band energies, 3 runs (cell with vacuum): from 51 s (50 atoms, 16 k-points, bands at 24 k-points) to 2.7 min (100 atoms, 12 k-points, bands at 18 k-points) on 16 vCPUs (AMD EPYC), summing to 4.5 min.", "r²SCAN single point with band energies, 2 runs (10 atoms, bands at 1 k-point): 7 s (48 k-points) and 7 s (4×4×4 k-mesh) on 4 vCPUs (Intel Xeon).", "HSE06 single point with band energies (10 atoms, 48 k-points, bands at 3 k-points): 10 s on 16 vCPUs (AMD EPYC).", "HSE06 single point, 3 runs (cell with vacuum): from 29 s (30 atoms, 9 k-points) to 1.9 min (60 atoms, 6 k-points) on 16 vCPUs, summing to 3.2 min.", "Together these used 6.2 vCPU-hours.", "These runs were for 3 cuts of its faces together."]}}